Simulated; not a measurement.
{"stack_from_the_bottom_up": "Mo(110) | about 10 Å of melt-quenched W5Si3 | Mo(110)", "subject": "The electrical resistance and the adhesion of a thin melt-quenched film between two conductors, as at the floor of a via in a chip's wiring.", "series": ["Conductors on both sides of about 10 Å of melt-quenched W5Si3 (what changes is the conductor)", "Liners between two crystals of Mo(110) (what changes is the liner, which is one sheet, a film of about 1 nm, or a few such films)"], "method": {"structure": "Plane-wave PAW r²SCAN in our DFT code, at 0 K, with a smooth cutoff centred on 450 eV and no spin–orbit coupling. The slab has 176 atoms and 84 Å², with vacuum beyond it and a dipole correction. Its crystals share one plane lattice, at which each bulk was relaxed along the normal. Each lead's outer planes keep that bulk's spacing, and the upper ones move as one block. The rest was relaxed with 10 k-points in the plane and 0.2 eV of Gaussian smearing, without spin.", "search": "The film's atoms were placed at random and heated to 4250 K between frozen leads, at a chosen density, on the learned potential PET-MAD-XS. It was cooled at once or within up to 7 ps (with every mass set to 40 u), and then briefly warmed to 700 K with the leads and its thickness free. Of 45 such quenches, PET-MAD picked the lowest that kept both leads whole and were nowhere much ordered, or else the least ordered. r²SCAN relaxed 3, which can order one further, and its lowest is given. So they're small samples of a very fast quench, chosen against order, and neither the film's lowest form nor a deposited film.", "resistance": "Landauer transmission at zero bias between two semi-infinite perfect crystals, from plane-wave PAW DFT in our DFT code, in r²SCAN, PBEsol and LAK (the meta-GGA of Lebeda, Aschebrock and Kümmel), all on one structure. The junction's potential comes from a slab of 296 atoms, with about 15 Å or more of each crystal, k-points that span 38 Å or more, a Gaussian smearing of 0.1 eV and no search for lower electronic states. Each crystal's potential comes from a bulk run of its own. The plane waves fade out smoothly around 450 eV in r²SCAN, 330 eV in PBEsol and 570 eV in LAK. The conductance per area, G, is averaged over the electrons' energies at 300 K, with the atoms at rest, and is summed over 62 inequivalent k-points in r²SCAN, on a fixed mesh of 12×10. With G₁ and G₂ the perfect crystals' ballistic conductances, the specific resistance is 1/G − (1/G₁ + 1/G₂)/2, a formula that takes the arriving electrons' directions to be randomised. 1 fΩ m² is 10⁻¹⁵ Ω m².", "adhesion": "The stack is parted at the weakest rigid cut that was found, which may run through the film, along one of its faces or just inside a lead. The rigid work of separation leaves each half's atoms as they were. The potentials ranked 66 partings, and r²SCAN their best 2. The relaxed work is the same cut's, and is lowered by any energy that the quenched film frees by rearranging, so that cut or another may relax to much less. The whole film is also parted rigidly from each lead, which strips off any of its light atoms that have bonded to that lead, and can leave one with no neighbour. Each half keeps the stack's plane lattice, and for the relaxed work was shaken and relaxed by r²SCAN, with no search for reconstructions. The energies are single points with 22 k-points and 0.15 eV of smearing, extrapolated to none, each with a search for lower electronic states, which tries other magnetic orders in r²SCAN only. PBEsol and RPBE use r²SCAN's structures, scaled evenly to their own mean volume of the two leads."}, "checks_and_errors": {"resistance": "This method missed its lab check. On sharp joins of 27 pairs of elemental metals, the main method differed from the resistances measured in cold, mostly sputtered multilayers by a factor of 1.8 on average, with 16 too high, and several off by over threefold. A magnet counted by a quarter of the sum of its two spins' resistances. Without the 4 pairs that mix most in those samples the mean factor was 1.6. Where two pairs' measurements differ by over 75%, it ordered them rightly 83% of the time. Through a layer of h-BN it was many orders of magnitude under the one measurement, whose transferred sheet may not have been in clean contact. We found no usable measurement for a conducting liner, a residue or a compound's join. As a second code, SIESTA with TBtrans repeated 88 of our smaller junctions in PBEsol, on the same structures and by the same formula. Of those, 53 had a liner or residue, and 81 were drawn at random. It gave no result on 2 more. It hadn't finished 2 more. Our DFT code's whole resistance differed from SIESTA's by a median 1.9%, and by at most 17%.", "adhesion": "Works of adhesion missed our lab check, on 12 similar pairs, nearly all with Cu. Clean cells at 0 K differed from the measurements, most of which were made hot, by 99% of their size on average (10 too high).", "our_tests_of_these_stacks": "In 12 stacks without a quenched film, longer leads with refined k-points moved the resistance by under 4%, but by 9% through graphene, and in eight denser k-points moved the work by under 1%. The other samples show how much the arrangement matters. No wider repeat or slower quench was tried.", "limits": "Each sample is one small periodic patch, whose atoms are at rest. Semilocal functionals can make an oxide or a nitride conduct too well."}, "layers_in_r²SCAN": {"lower Mo": {"crystal": "bcc", "surface_cells": 12, "principal_strains_in_the_plane_percent": [0.0, 0.0], "strain_along_the_normal_percent": 0.0}, "W5Si3": {"atoms": {"W": 35, "Si": 21}, "atoms_per_nm2": 66.5, "range_of_their_heights_A": 8.69}, "upper Mo": {"crystal": "bcc", "surface_cells": 12, "principal_strains_in_the_plane_percent": [0.0, 0.0], "strain_along_the_normal_percent": 0.0, "least_angle_between_its_closest_rows_and_those_of_the_crystal_below_deg": 0}}, "resistance": {"by_method": {"r²SCAN": {"specific_resistance_fOhm_m2": 2.81, "conductance_per_fOhm_m2": 0.2725, "perfect_crystal's_ballistic_conductance_per_fOhm_m2": 1.16, "percent_of_channels_reflected": 76.5, "change_in_the_resistance_on_every_other_k_point_percent": -0.3}, "PBEsol": {"specific_resistance_fOhm_m2": 2.64, "conductance_per_fOhm_m2": 0.2877, "perfect_crystal's_ballistic_conductance_per_fOhm_m2": 1.2, "percent_of_channels_reflected": 76.0, "change_in_the_resistance_on_every_other_k_point_percent": -1.0}, "LAK": {"specific_resistance_fOhm_m2": 3.0, "conductance_per_fOhm_m2": 0.2569, "perfect_crystal's_ballistic_conductance_per_fOhm_m2": 1.12, "percent_of_channels_reflected": 77.0, "change_in_the_resistance_on_every_other_k_point_percent": 0.5}}, "range_across_methods_as_percent_of_their_mean": 12.7, "what_it_adds_to_a_via_of_10_by_10_nm_in_r²SCAN_ohm": 28.1}, "adhesion": {"the weakest cut": {"rigid_work_of_separation_J_m2": {"r²SCAN": 4.86, "PBEsol": 5.06, "RPBE": 4.22}, "relaxed_work_of_separation_J_m2": {"r²SCAN": 3.86, "PBEsol": 4.18, "RPBE": 3.34}, "where": "The cut leaves 7 W + 5 Si of the film below it and 28 W + 16 Si above.", "work_functions_of_the_relaxed_faces_in_r²SCAN_eV": {"lower half": 4.43, "upper half": 4.66}}, "lower Mo | W5Si3": {"rigid_work_of_parting_the_whole_film_from_that_lead_J_m2": {"r²SCAN": 5.63, "PBEsol": 5.81, "RPBE": 4.89}}, "W5Si3 | upper Mo": {"rigid_work_of_parting_the_whole_film_from_that_lead_J_m2": {"r²SCAN": 5.51, "PBEsol": 5.71, "RPBE": 4.8}}}, "other_samples": [{"r²SCAN_energy_over_the_given_form_J_m2": 0.187, "r²SCAN_specific_resistance_fOhm_m2": 2.91, "r²SCAN_rigid_work_of_separation_J_m2": 5.09, "r²SCAN_relaxed_work_of_separation_J_m2": 4.28, "notes": ["The film is disordered, apart from any layering.", "The cut parts the whole film cleanly from the upper lead.", "As the halves relaxed, 8 of the film's 56 atoms moved by over 0.5 Å, and the furthest went 1.0 Å."]}, {"r²SCAN_energy_over_the_given_form_J_m2": 0.501, "r²SCAN_specific_resistance_fOhm_m2": 2.88, "r²SCAN_rigid_work_of_separation_J_m2": 5.08, "r²SCAN_relaxed_work_of_separation_J_m2": 4.19, "notes": ["The film is disordered, apart from any layering.", "The cut parts the whole film cleanly from the lower lead.", "As the halves relaxed, 9 of the film's 56 atoms moved by over 0.5 Å, and the furthest went 0.8 Å."]}], "with_copper_for_comparison": {"Cu(111) | about 10 Å of melt-quenched W5Si3 | Cu(111)": {"specific_resistance_fOhm_m2": {"r²SCAN": 2.49, "PBEsol": 2.44, "LAK": 2.54}, "rigid_work_of_separation_J_m2": {"r²SCAN": 2.95, "PBEsol": 3.19, "RPBE": 2.32}, "notes": ["The cut parts the whole film cleanly from the lower lead."]}}, "bonds_and_charges_in_r²SCAN": {"W5Si3": {"its_atoms": {"W": {"atoms": 35, "mean_bader_charge_e": 0.14}, "Si": {"atoms": 21, "mean_bader_charge_e": -0.35}}, "their_neighbours": {"Si-Si": {"shortest_A": 2.47, "within_2.66_A": {"for_each_atom": 0.8, "mean_A": 2.55}}, "Si-Mo": {"shortest_A": 2.44, "within_3.07_A": {"for_each_atom": 1.4, "mean_A": 2.73}}, "Si-W": {"shortest_A": 2.41, "within_3.07_A": {"for_each_atom": 6.0, "mean_A": 2.65}}, "W-Si": {"shortest_A": 2.41, "within_3.07_A": {"for_each_atom": 3.6, "mean_A": 2.65}}, "W-Mo": {"shortest_A": 2.62, "within_3.48_A": {"for_each_atom": 1.7, "mean_A": 2.95}}, "W-W": {"shortest_A": 2.59, "within_3.48_A": {"for_each_atom": 7.0, "mean_A": 2.93}}}, "the_leads'_atoms_that_it_touches_beyond_that_range": {"Mo": {"atoms": 24, "mean_bader_charge_e": 0.08}}}, "the leads' deeper relaxed planes": {"lower Mo": {"Mo": {"atoms": 24, "mean_bader_charge_e": 0.02}}, "upper Mo": {"Mo": {"atoms": 24, "mean_bader_charge_e": 0.01}}}, "net_bader_charge_e_per_nm2": {"lower Mo": 1.3, "W5Si3": -2.7, "upper Mo": 1.3}}, "notes": ["The film is partly ordered: in its most ordered slice of 16 heavy atoms, the strongest Bragg peak off the normal has 0.88 of a lattice's amplitude, against 0.72 for random places.", "As the halves relaxed, 16 of the film's 56 atoms moved by over 0.5 Å, and the furthest went 1.8 Å.", "r²SCAN found moments of up to 0.2 μB in the rigid upper half, counting the slab's far faces. The other methods' single points lost them, so those moments may be an artefact of r²SCAN."], "structure": {"about": "The relaxed slab. Its first 24 atoms and its next 24 are perfect crystal, which the lower and the upper lead continue.", "cell_A": [[8.9117, 0.0, 0.0], [-4.4559, 9.4523, 0.0], [0.0, 0.0, 44.0]], "atoms_A": [["Mo", 4.456, 3.151, 8.728], ["Mo", 6.684, 1.575, 8.728], ["Mo", 0.0, 0.0, 8.728], ["Mo", -2.228, 7.877, 8.728], ["Mo", 0.0, 6.302, 8.728], ["Mo", 2.228, 4.726, 8.728], ["Mo", 2.228, 1.575, 8.728], ["Mo", 4.456, 0.0, 8.728], ["Mo", 2.228, 7.877, 8.728], ["Mo", 4.456, 6.302, 8.728], ["Mo", -2.228, 4.726, 8.728], ["Mo", 0.0, 3.151, 8.728], ["Mo", 4.456, 1.575, 6.5], ["Mo", 6.684, 0.0, 6.5], ["Mo", 4.456, 7.877, 6.5], ["Mo", -2.228, 6.302, 6.5], ["Mo", 0.0, 4.726, 6.5], ["Mo", 2.228, 3.151, 6.5], ["Mo", 2.228, 0.0, 6.5], ["Mo", 0.0, 7.877, 6.5], ["Mo", 2.228, 6.302, 6.5], ["Mo", 4.456, 4.726, 6.5], ["Mo", 6.684, 3.151, 6.5], ["Mo", 0.0, 1.575, 6.5], ["Mo", 2.003, 3.607, 34.571], ["Mo", -0.225, 5.182, 34.571], ["Mo", -2.453, 6.757, 34.571], ["Mo", 4.231, 8.333, 34.571], ["Mo", 6.459, 0.456, 34.571], ["Mo", 4.231, 2.031, 34.571], ["Mo", 4.231, 5.182, 34.571], ["Mo", 2.003, 6.757, 34.571], ["Mo", -0.225, 8.333, 34.571], ["Mo", 2.003, 0.456, 34.571], ["Mo", -0.225, 2.031, 34.571], ["Mo", 6.459, 3.607, 34.571], ["Mo", 2.003, 2.031, 36.799], ["Mo", -0.225, 3.607, 36.799], ["Mo", 6.459, 5.182, 36.799], ["Mo", 4.231, 6.757, 36.799], ["Mo", 2.003, 8.333, 36.799], ["Mo", 4.231, 0.456, 36.799], ["Mo", 4.231, 3.607, 36.799], ["Mo", 2.003, 5.182, 36.799], ["Mo", -0.225, 6.757, 36.799], ["Mo", -2.453, 8.333, 36.799], ["Mo", 8.687, 0.456, 36.799], ["Mo", 6.459, 2.031, 36.799], ["Mo", 4.469, 7.921, 15.364], ["Mo", -2.259, 6.309, 15.364], ["Mo", -0.015, 4.725, 15.401], ["Mo", 2.222, 3.125, 15.413], ["Mo", 4.506, 1.561, 15.469], ["Mo", 6.666, 0.011, 15.486], ["Mo", 2.214, 6.292, 15.406], ["Mo", 4.422, 4.676, 15.306], ["Mo", 6.696, 3.193, 15.422], ["Mo", 0.043, 1.543, 15.395], ["Mo", 2.265, 0.01, 15.449], ["Mo", -0.018, 7.914, 15.493], ["Mo", 4.44, 6.314, 13.148], ["Mo", -2.231, 4.727, 13.164], ["Mo", -0.003, 3.166, 13.196], ["Mo", 2.245, 1.573, 13.182], ["Mo", 4.462, -0.006, 13.207], ["Mo", 2.217, 7.894, 13.212], ["Mo", 2.214, 4.729, 13.162], ["Mo", 4.456, 3.135, 13.181], ["Mo", 6.693, 1.578, 13.196], ["Mo", -0.003, 0.011, 13.19], ["Mo", -2.218, 7.886, 13.174], ["Mo", -0.004, 6.31, 13.215], ["Mo", 4.456, 4.726, 10.947], ["Mo", 6.68, 3.145, 10.959], ["Mo", 0.003, 1.578, 10.961], ["Mo", 2.225, 0.002, 10.968], ["Mo", 0.004, 7.881, 10.956], ["Mo", 2.216, 6.302, 10.966], ["Mo", 2.23, 3.15, 10.958], ["Mo", 4.458, 1.569, 10.962], ["Mo", 6.687, -0.003, 10.97], ["Mo", 4.453, 7.881, 10.948], ["Mo", -2.219, 6.303, 10.967], ["Mo", -0.004, 4.727, 10.954], ["Mo", 2.007, 8.309, 27.898], ["Mo", 4.275, 0.48, 27.899], ["Mo", 1.993, 2.032, 27.895], ["Mo", -0.216, 3.582, 27.91], ["Mo", -2.434, 5.202, 27.951], ["Mo", 4.238, 6.728, 27.886], ["Mo", -0.213, 0.442, 27.89], ["Mo", 6.462, 2.005, 27.867], ["Mo", 4.236, 3.604, 27.935], ["Mo", 1.966, 5.196, 27.923], ["Mo", -0.257, 6.822, 27.752], ["Mo", -2.495, 8.384, 27.829], ["Mo", 2.0, 6.759, 30.097], ["Mo", -0.232, 8.313, 30.092], ["Mo", 2.006, 0.453, 30.098], ["Mo", -0.227, 2.037, 30.114], ["Mo", 6.455, 3.603, 30.133], ["Mo", 4.218, 5.182, 30.112], ["Mo", 4.237, 8.34, 30.13], ["Mo", 6.463, 0.459, 30.122], ["Mo", 4.234, 2.03, 30.12], ["Mo", 2.011, 3.596, 30.133], ["Mo", -0.226, 5.185, 30.089], ["Mo", -2.45, 6.758, 30.111], ["Mo", 1.994, 5.187, 32.339], ["Mo", -0.227, 6.763, 32.332], ["Mo", -2.447, 8.336, 32.333], ["Mo", -0.218, 0.452, 32.341], ["Mo", 6.46, 2.03, 32.344], ["Mo", 4.236, 3.609, 32.345], ["Mo", 4.23, 6.759, 32.341], ["Mo", 1.998, 8.333, 32.33], ["Mo", 4.23, 0.456, 32.343], ["Mo", 2.001, 2.032, 32.339], ["Mo", -0.227, 3.605, 32.338], ["Mo", -2.445, 5.186, 32.341], ["W", -0.533, 1.161, 20.121], ["W", 1.39, 0.851, 22.162], ["W", 4.202, 2.074, 25.682], ["Si", 4.461, 2.787, 22.007], ["Si", -2.769, 9.285, 19.678], ["Si", 3.355, 5.114, 21.774], ["W", -1.882, 6.804, 19.805], ["W", 4.073, 0.679, 23.347], ["W", -0.315, 3.058, 23.931], ["W", 2.219, 7.806, 17.676], ["W", 2.004, 6.682, 25.67], ["W", 7.862, 0.162, 23.293], ["W", -0.386, 7.191, 24.196], ["Si", 0.281, 2.952, 17.459], ["W", 4.379, 5.77, 19.52], ["Si", 6.184, 0.534, 21.19], ["W", -0.476, 5.723, 21.902], ["W", 0.07, 0.019, 17.681], ["Si", -2.21, 7.816, 17.444], ["W", 5.835, 4.861, 21.504], ["W", 1.368, 0.98, 25.183], ["W", 0.449, 8.069, 19.96], ["Si", 3.021, 8.117, 19.987], ["Si", 4.853, 0.321, 17.802], ["W", 1.857, 7.629, 22.439], ["Si", 4.547, 3.23, 17.408], ["W", 1.295, 3.366, 21.387], ["W", 2.019, 3.629, 25.81], ["W", -0.049, 6.305, 17.61], ["Si", -2.552, 6.715, 25.858], ["W", 3.757, 1.017, 20.348], ["W", 4.939, 7.797, 21.427], ["W", 5.761, 2.816, 19.761], ["W", 1.632, 5.098, 23.575], ["Si", -2.245, 5.351, 23.821], ["Si", -1.107, 9.003, 25.74], ["Si", 2.47, 2.654, 23.572], ["W", 1.399, 9.207, 25.413], ["W", 6.524, 4.933, 17.676], ["Si", 3.142, 3.392, 19.533], ["W", 2.152, 4.668, 17.59], ["Si", -2.85, 8.346, 23.828], ["Si", 7.874, 1.419, 25.726], ["W", 2.458, 1.54, 17.709], ["W", 4.141, 8.286, 25.661], ["Si", 6.166, 1.979, 23.889], ["W", 4.187, 6.612, 23.607], ["Si", -0.109, 5.06, 25.741], ["W", 6.502, 3.652, 25.766], ["W", 1.623, 5.703, 20.023], ["W", 6.949, 1.833, 17.651], ["Si", -1.291, 8.223, 21.896], ["W", -0.627, 4.161, 19.49], ["W", 4.26, 5.103, 25.726], ["Si", 4.302, 6.28, 17.17], ["Si", -1.275, 3.024, 21.675]]}, "run_times": ["r²SCAN relaxation of a bulk crystal, in our DFT code (1 atoms): 4 s on 8 vCPUs (AMD EPYC).", "r²SCAN relaxation of the bulk crystals on their common plane lattice, in our DFT code (1 atoms): 14 s on 16 vCPUs (AMD EPYC).", "melting and quenching of the film with the learned potentials PET-MAD-XS and PET-MAD (176 atoms): 991 s on 16 vCPUs (AMD EPYC).", "r²SCAN relaxation of the stack, in our DFT code, 3 runs (176 atoms): 76 to 116 s each on one H200.", "r²SCAN single point, in our DFT code, 25 runs (60 to 176 atoms): 34 to 155 s each on one H200.", "search for the weakest rigid cut with the learned potentials PET-MAD-XS and PET-MAD, 3 runs (176 atoms): 55 to 85 s each on 16 vCPUs (AMD EPYC).", "r²SCAN relaxation of one of the parted halves, in our DFT code, 6 runs (60 to 116 atoms): 10 to 31 s each on one H200.", "PBEsol relaxation of a bulk crystal, in our DFT code (1 atoms): 6 s on 8 vCPUs (AMD EPYC).", "PBEsol single point, in our DFT code, 9 runs (60 to 176 atoms): 17 to 49 s each on one H200.", "RPBE relaxation of a bulk crystal, in our DFT code (1 atoms): 6 s on 8 vCPUs (AMD EPYC).", "RPBE single point, in our DFT code, 9 runs (60 to 176 atoms): 19 to 51 s each on one H200.", "r²SCAN transmission in our DFT code, 3 runs (296 atoms): 140 to 145 s each on one H200.", "PBEsol transmission in our DFT code (296 atoms): 110 s on one H200.", "LAK transmission in our DFT code (296 atoms): 181 s on one H200."]}